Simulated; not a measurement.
{"formula": "Sr3InGaSn2", "space_group": "Imm2", "property": "Bader charges", "method": {"name": "r²SCAN, with Bader's analysis of the density", "program": "our DFT code", "known_error": "In our tests on over 100 crystals, our DFT code's and VASP's mean charges of an element differed by 0.01 e in the median, and by about 0.3 e at most, in perchlorates, where our DFT code's match a calculation with all the electrons."}, "notes": ["Sites are numbered by element in the order of the structure's list, and are given only where an element's atoms differ by 0.05 e or more.", "A Bader charge is not an oxidation state: in a salt it's usually smaller, and in an alloy it also counts how the atoms share the space.", "Our own script averages the atoms' charges, and gives any maximum of the density on a bond between two like atoms of a non-metal or metalloid to those atoms.", "Electrons between the atoms, as in an electride, count as an atom's unless the density has a maximum there.", "The values leave out spin–orbit coupling."], "values": {"mean_charges_e": {"Sr": 1.36, "In": -0.63, "Ga": -0.69, "Sn": -1.38}, "charges_of_unlike_sites_e": {"Sn1": -1.35, "Sn2": -1.41}, "mean_basin_volumes_Å3": {"Sr": 22.6, "In": 34.6, "Ga": 29.6, "Sn": 47.9}}, "structure": {"cell": {"a": 4.541, "b": 4.974, "c": 20.185}, "sites": [["Sr", "2a", 0, 0, 0], ["Sr", "2a", 0, 0, 0.3644], ["Sr", "2b", 0, 0.5, 0.6776], ["In", "2b", 0, 0.5, 0.2423], ["Ga", "2b", 0, 0.5, 0.114], ["Sn", "2a", 0, 0, 0.539], ["Sn", "2a", 0, 0, 0.8272]], "relaxed_in": "r²SCAN", "starting_structure": "a calculated one from the Open Quantum Materials Database"}, "ground_state": {"method": "r²SCAN", "program": "our DFT code", "energy_above_hull_meV_per_atom": 21, "magnetic_order": "none"}, "run_times": {"this_property": ["Our DFT code, r²SCAN single point with Bader charges (7 atoms, 384 k-points): 33 s on 4 vCPUs (AMD EPYC)."]}}